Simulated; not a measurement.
{"film": "amorphous TiO₂", "guest": "Rh", "method": "Plane-wave PAW DFT in our DFT code, at Γ, in fixed periodic cells with one added atom of the guest. Many starts were proposed by a learned potential, and r²SCAN found every structure here, with a cutoff of 330 eV, coarse grids and a held total spin. Energies are single points at those structures, with a free spin and the program's search for lower electronic states, in r²SCAN, r²SCAN+rVV10 and PBEsol at 570 eV, and in HSE06 and DD-PBE0 at 510 eV. (The cutoffs are smooth, and the program's warnings quote their upper ends, 10% higher.) Another method may prefer another site, spin or path than r²SCAN's. DD-PBE0 is PBE0 with 1/ε∞ of exact exchange, here 0.18. A full shell with a wide gap was tested for a magnetic state only in r²SCAN. There is no spin–orbit coupling, and no thermal or zero-point term. A cell's highest filled and lowest empty Kohn–Sham levels are given where they lie at the guest, shifted for its images, which can put them outside the gap.", "cells": "The film is modelled by 6 periodic cells, with no surface, which were chosen from 8 for a low energy and a wide gap. First the learned potential PET-MAD-S 1.6 quenched them from the melt at a median rate of about 50 K/ps, with springs to keep hot anions from pairing. r²SCAN, in an earlier build of our DFT code, then aged each by keeping whichever of over 100 local disturbances lowered it, and r²SCAN+rVV10 relaxed it to zero stress. This record uses 3 of them.", "check_against_measurements": "We found no measured energy of solution or charge level to check these against. Ten ions' bonds in silica, two silicate glasses and As₂Se₃ were a mean of 3.7% from those in X-ray absorption, and mostly too long, which missed our mark of 3%. The measured ions have compensating charges nearby, which these lack, and six are in a glass of another composition.", "known_errors": "Cells scatter by a median 0.14 eV, and in 10 trials another seed's first search moved the stablest energy by a mean of 0.15 eV (each about 6% of a typical one), and at worst by 0.65 eV. In cells four times as large, 9 energies at charge +1 moved by a mean of 0.02 eV (about 1%), 16 at +2 by 0.10 eV (2%), and 10 at higher charges by 0.25 eV (5%), and at worst by 0.53 eV. About a tenth of charged sites have a potential that is centred away from the guest, and can be further off. VASP's r²SCAN, at the same structures, differed from 21 energies of solution by a mean of 0.04 eV (1.5%). A search twice as hard found a site over 0.1 eV lower for 16 of 81 charges, and ended that much higher for 3. Real films have rarer and deeper sites, and other defects, than a few small cells do, and their density may differ.", "film_alone": {"atoms_in_a_cell": {"O": 72, "Ti": 36}, "density_g_per_cm3": 3.83, "r²SCAN_permittivity_at_Γ_as_a_median_of_three_cells": {"static": 33.0, "optical": 5.44}, "gap_at_Γ_eV": {"r²SCAN": 3.01, "r²SCAN+rVV10": 3.01, "PBEsol": 2.63, "HSE06": 4.2, "DD-PBE0": 4.3}}, "definitions": "An energy of solution is that of moving one atom from its own crystal (fcc Rh, relaxed in each semilocal method on a dense mesh), or from the vacuum, to the lowest site found in a cell. Any electrons go to or from the middle of that method's gap. A real contact sets another Fermi level, and each eV higher adds the charge × 1 eV, so a negative energy needn't mean that the metal dissolves. A charge is the whole cell's, and needn't be the guest's oxidation state. Its images are corrected by Kumagai and Oba's scheme. Charges from −1 to +3 were tried. A learned potential relaxed over 100 starts in a cell, in its voids and its bonds, and at each charge r²SCAN relaxed the lowest few and some others. In cell 1 r²SCAN also started from low sites found there for Sn, Au and Ge. In cell 2 r²SCAN also started from low sites found there for Au, Li and Fe. In cell 3 r²SCAN also started from low sites found there for Co, Au and Pt. The guest replaces no atom, so a slow reaction with the film could end lower. A charge has values only if r²SCAN leaves no loose electron, hole or spin in the film in at least half of the cells, though the film's own bonds may take up or give a pair of electrons. A level under 0 or over the gap lies in a band. Two of the film's atoms count as bonded up to 0.33 Å over their covalent radii's sum, unless both are Si, Ge, B or P and they share two or more N, O or C neighbours. A bond is listed as broken or made only if their distance also changes by over 0.5 Å, and a metal's contacts with metals, Si or Ge aren't listed.", "stablest_charge_at_mid-gap": {"r²SCAN": "+3", "r²SCAN+rVV10": "+3", "PBEsol": "+3", "HSE06": "+3", "DD-PBE0": "+3"}, "its_mean_energy_of_solution_eV": {"from_its_crystal": {"r²SCAN+rVV10": -0.69, "PBEsol": -0.16}, "from_the_free_atom": {"r²SCAN": -6.0, "r²SCAN+rVV10": -6.47, "PBEsol": -6.83, "HSE06": -5.53, "DD-PBE0": -5.53}}, "references'_moments_μB": {"the_free_atom": 3.0}, "mean_charge_levels_over_the_valence_edge_eV": {"r²SCAN": {"+3/+1": 2.04}, "r²SCAN+rVV10": {"+3/+1": 2.04}, "PBEsol": {"+3/+1": 1.68}, "HSE06": {"+3/+2": 2.72, "+2/+1": 2.75}, "DD-PBE0": {"+3/+1": 2.72}}, "methods_agree_on": {"the_stablest_charge": true, "the_sign_from_its_crystal": true, "the_sign_from_the_free_atom": true}, "by_charge": {"+1": {"mean_from_its_crystal_eV": {"r²SCAN": 0.47, "r²SCAN+rVV10": 0.39, "PBEsol": 0.57}, "mean_from_the_free_atom_eV": {"r²SCAN": -4.93, "r²SCAN+rVV10": -5.4, "PBEsol": -6.1, "HSE06": -4.26, "DD-PBE0": -4.37}, "r²SCAN_lowest_sites": {"cell 1": {"from_its_crystal_eV": 0.51, "charge_correction_in_that_eV": 0.01, "film's_bonds_changed": "none", "neighbours_Å": "O 1.97, O 1.99, O 2.00, O 2.04, Ti 2.52", "guest's_Bader_charge_e": 0.67, "cell's_moment_μB": 0, "highest_filled_level": {"over_the_film's_valence_edge_eV": 1.48, "share_on_the_guest": 0.73}}, "cell 2": {"from_its_crystal_eV": 0.5, "charge_correction_in_that_eV": 0.02, "film's_bonds_changed": "none", "neighbours_Å": "O 1.95, O 2.02, O 2.04, O 2.04", "guest's_Bader_charge_e": 0.69, "cell's_moment_μB": 0, "highest_filled_level": {"over_the_film's_valence_edge_eV": 1.16, "share_on_the_guest": 0.67}, "atoms_within_3.6_Å_of_the_guest_xyz": "O -0.04 -1.82 0.71; O -0.14 1.98 -0.40; O 2.03 -0.09 -0.24; O -2.03 -0.22 0.08; Ti 1.75 1.94 -0.60; Ti -1.73 -2.18 -0.19; Ti -2.19 1.31 1.14; Ti 0.31 -1.21 2.51; O -1.40 -0.02 2.63; O 1.54 1.08 -2.36; O 1.79 2.31 1.35; O 0.89 0.58 3.19; Ti 2.53 -0.56 -2.15; O 2.19 -1.11 2.37; O -1.72 -2.41 -1.92; Ti -1.29 2.90 -1.61"}, "cell 3": {"charge_correction_in_that_eV": 0.02, "film's_bonds_changed": "none", "neighbours_Å": "O 1.98, O 1.99, O 2.02, O 2.05, Ti 2.48", "guest's_Bader_charge_e": 0.72, "cell's_moment_μB": 0, "highest_filled_level": {"over_the_film's_valence_edge_eV": 1.33, "share_on_the_guest": 0.69}, "atoms_within_3.6_Å_of_the_guest_xyz": "O -1.46 -1.26 0.43; O -0.11 -0.20 -1.98; O 1.60 1.09 -0.56; O -0.08 0.73 1.92; Ti 0.21 1.77 -1.73; Ti -1.19 -0.75 2.28; Ti 2.77 -0.31 -0.08; O -1.52 2.14 -1.39; O 2.44 -0.18 1.78; O 2.05 -1.61 -1.62; O 0.51 -1.80 2.60; Ti 0.17 -1.86 -2.62; Ti 1.39 1.76 2.48; Ti -2.90 -1.54 -0.82; O -3.34 0.42 -0.41; O -1.55 -2.40 -2.07; O -2.85 0.14 2.14"}}}, "+3": {"mean_from_its_crystal_eV": {"r²SCAN+rVV10": -0.69, "PBEsol": -0.16}, "mean_from_the_free_atom_eV": {"r²SCAN": -6.0, "r²SCAN+rVV10": -6.47, "PBEsol": -6.83, "HSE06": -5.53, "DD-PBE0": -5.53}, "r²SCAN_lowest_sites": {"cell 1": {"charge_correction_in_that_eV": 0.2, "film's_bonds_changed": {"broken": {"Ti–O": 4}, "made": {"Ti–O": 3}}, "neighbours_Å": "O 1.97, O 2.00, O 2.04, O 2.04, O 2.06, O 2.17", "guest's_Bader_charge_e": 1.4, "cell's_moment_μB": 0, "highest_filled_level": {"over_the_film's_valence_edge_eV": 0.52, "share_on_the_guest": 0.53}}, "cell 2": {"from_its_crystal_eV": -0.85, "charge_correction_in_that_eV": 0.28, "film's_bonds_changed": {"broken": {"Ti–O": 1}}, "neighbours_Å": "O 1.98, O 2.02, O 2.02, O 2.07, O 2.12, O 2.22", "guest's_Bader_charge_e": 1.45, "cell's_moment_μB": 0, "highest_filled_level": {"over_the_film's_valence_edge_eV": 0.56, "share_on_the_guest": 0.62}, "atoms_within_3.6_Å_of_the_guest_xyz": "O -0.53 -0.68 -1.78; O 1.58 0.29 -1.22; O 0.97 -1.76 0.25; O 0.42 0.80 1.86; O -0.32 2.06 -0.36; O -1.66 -0.75 1.26; O 2.86 0.11 0.79; Ti 2.74 -1.21 -0.57; Ti -0.22 2.73 1.36; Ti 0.99 -0.53 -2.90; Ti -1.63 0.28 2.79; O -1.44 -2.85 -0.64; O -1.93 2.00 1.91; Ti -0.53 2.48 -2.24; Ti 2.21 0.49 2.51; Ti 0.25 -3.42 0.27; O -2.04 1.39 -2.40; Ti -1.54 -2.21 -2.38"}, "cell 3": {"charge_correction_in_that_eV": 0.3, "film's_bonds_changed": "none", "neighbours_Å": "O 1.95, O 2.01, O 2.02, O 2.02, O 2.16, O 2.25", "guest's_Bader_charge_e": 1.36, "cell's_moment_μB": 0, "highest_filled_level": {"over_the_film's_valence_edge_eV": 0.36, "share_on_the_guest": 0.58}, "atoms_within_3.6_Å_of_the_guest_xyz": "O 0.08 -0.57 -1.86; O -0.92 -1.78 0.17; O 1.88 -0.68 0.25; O -1.94 0.47 -0.31; O 1.09 1.69 -0.79; O -0.91 0.20 2.05; Ti -2.30 -0.82 1.23; O -0.55 2.57 0.99; Ti 0.09 -2.56 -1.38; Ti -1.76 0.28 -2.30; Ti 2.77 0.92 -0.15; O 0.52 -1.80 2.60; O 1.95 0.41 2.59; Ti -1.96 2.67 -0.11; Ti 2.26 -1.26 2.16; O -1.65 2.22 -2.01; O 0.94 -3.37 0.38"}}}}, "charges_with_no_value": {"−1": "In r²SCAN an electron lies in the film, away from the guest, in most or all of the cells.", "0": "In r²SCAN an electron lies in the film, away from the guest, in most or all of the cells."}, "run_times": ["the guest's starting places, by geometry alone, 3 runs: 7 s each on 4 vCPUs (AMD EPYC).", "relaxations with a learned potential, and not DFT, 30 runs (109 atoms): 6 to 19 s each on one shared H100.", "relaxations at each charge, in r²SCAN at the searches' cutoff, in our DFT code, 3 runs (109 atoms): 162 to 223 s each on one H100.", "relaxations at each charge, in r²SCAN at the searches' cutoff, in our DFT code, 9 runs (109 atoms): 529 to 1,996 s each on 4 vCPUs (AMD EPYC 9755).", "single points in r²SCAN, then r²SCAN+rVV10, then PBEsol, with the search for lower states, in our DFT code, 12 runs (108 to 109 atoms): 77 to 755 s each on 8 vCPUs (AMD EPYC, AMD EPYC 9755, Intel Xeon).", "single points in HSE06, then DD-PBE0, with the search for lower states, in our DFT code, 3 runs (108 atoms): 14 to 15 s each on one H200.", "relaxations of the film with the guest taken out, in r²SCAN at the searches' cutoff, in our DFT code, 3 runs (108 atoms): 199 to 265 s each on 4 vCPUs (AMD EPYC 9755).", "single points in r²SCAN, with the search for lower states, in our DFT code (108 atoms): 203 s on 8 vCPUs (AMD EPYC 9755).", "single points in HSE06, then DD-PBE0, with the search for lower states, in our DFT code, 9 runs (109 atoms): 33 to 48 s each on one H100.", "the free atom in r²SCAN, in our DFT code (1 atoms): 34 s on 8 vCPUs (AMD EPYC).", "the free atom in r²SCAN+rVV10, in our DFT code (1 atoms): 91 s on 8 vCPUs (Intel Xeon).", "the free atom in PBEsol, in our DFT code (1 atoms): 21 s on 8 vCPUs (AMD EPYC).", "the free atom in HSE06, in our DFT code (1 atoms): 59 s on 8 vCPUs (Intel Xeon).", "the free atom in DD-PBE0, in our DFT code (1 atoms): 58 s on 8 vCPUs (AMD EPYC).", "the guest's own crystal, relaxed in r²SCAN, in our DFT code (1 atoms): 12 s on 8 vCPUs (AMD EPYC).", "the guest's own crystal, relaxed in r²SCAN+rVV10, in our DFT code (1 atoms): 25 s on 8 vCPUs (Intel Xeon).", "the guest's own crystal, relaxed in PBEsol, in our DFT code (1 atoms): 13 s on 8 vCPUs (AMD EPYC)."]}